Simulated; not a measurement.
{"material": "amorphous Ti₀.₈Hf₀.₂O₂ on monolayer WSe₂", "family": "amorphous insulators on monolayer channels", "design": {"channel": "WSe2", "host": "Ti", "guest": "Hf", "share": 0.2, "nitrogen": 0}, "what": "one periodic stack of amorphous Ti₀.₈Hf₀.₂O₂ and monolayer WSe₂, with two interfaces", "formula": "Hf8Ti32W12H8O84Se24", "method": "A stack is periodic, with one perfect trigonal prismatic sheet of 12 formula units between the two faces of a film of the insulator. The film was melted and quenched alone by the learned potential PET-MAD, with every mass set to 25 u, and four hydrogens on each face, which extra anions balance (two H₂O in an oxide). Restraints kept it within 21 Å, the anions apart, and each hydrogen on an anion near its face. That potential, with D3's dispersion, laid the sheet on the film and set the stack's height. Then r²SCAN+rVV10 relaxed its atoms for up to about eight steps at Γ, and r²SCAN at one other k-point lined up the sheet and the film's middle by the potentials at their atoms. The insulator's edges are medians over 6 cells of the glass alone, which PET-MAD quenched and r²SCAN relaxed. They are from PBE0 with 1/ε∞ of exact exchange, in one snapshot of PET-MAD's zero-point and 300 K vibrations. The sheet is cut from the 2H crystal, as r²SCAN+rVV10 relaxes that. Its edges are the free sheet's in HSE06, each moved as spin–orbit coupling moves r²SCAN's. The code is our DFT code, but for the crystal, the spin–orbit shifts and the glass's ε∞, which are VASP's.", "check_against_measurements": {"summary": "This method failed its check, against 20 barriers for holes by photoemission on MoS₂ and WS₂ of one or more layers. A change of insulator was 1.31 eV off (root mean square), where 0.5 was allowed and predicting no change gives 1.28. The values were 1.0 eV off, and the worst, one each of TiO₂ and ZnO, 2.5 eV. Three changes of channel on silica were 0.95 eV off, against 0.57. Six conduction edges by internal photoemission were from 0.4 eV too low to 1.4 eV too high. These figures are from before hydrogen was tethered to the anions in the melt. The channel's gap, which the barrier for electrons subtracts, is unchecked, as are the density, the permittivity and the bonds.", "properties": {}}, "caveats": ["The barriers rest on the dipoles of the film's faces, which the potential and the assumed amount of hydrogen set, and the standard errors leave that out. The potential feels no long-range field, and nothing keeps a film unpolarised. So a stack's barriers are for the film's middle, between faces whose own can differ by 2 eV. An insulator that is grown on a sheet may meet it quite differently, and its screening of the sheet's gap isn't included.", "A stack has a gap if r²SCAN gives it over 0.3 eV at its one k-point. The others are averaged in, and the mean is unsound if they are the majority.", "By our own rule, a cell is partly crystallised if its cations' strongest Bragg peak is over half a perfect crystal's. Glassy ones have 0.15 to 0.4 of it, and some lie between.", "The hybrid's gaps of these glasses can miss those of real films by about 2 eV either way. Silica's is 9.9 eV against a measured 8.9 (Afanas'ev and Stesmans, 2000).", "The quick quench leaves defects in some films, such as molecules of water, or silicon with under four anions."], "this_stack": {"electron_barrier_ev": 0.048, "hole_barrier_ev": 2.995, "r2scan_gap_at_one_k_point_ev": 1.454}, "mean_of_all_stacks": {"electron_barrier_ev": -0.067, "hole_barrier_ev": 3.11, "percent_with_a_gap": 100.0}, "partly_crystallised": false, "strongest_bragg_peak_of_the_cations": 0.2, "closest_pair_across_without_hydrogen": {"atoms": "Se–O", "angstrom": 3.04}, "hydrogens_on_no_anion": 0, "oxygens_with_two_or_more_hydrogens": 0, "quench_ps": 14.7, "structure_from_learned_potential": {"lattice_angstrom": [[11.424, 0.0, 0.0], [-5.712, 9.894, 0.0], [0.0, 0.0, 23.994]], "sites_fractional": [["W", 0.1618, 0.6672, 0.071], ["Se", 0.8288, 0.3353, 0.0011], ["Se", 0.827, 0.3328, 0.1397], ["W", 0.327, 0.0, 0.07], ["Se", 0.995, 0.6669, 0.002], ["Se", 0.995, 0.6681, 0.1402], ["W", 0.1611, 0.1674, 0.0704], ["Se", 0.8279, 0.832, 0.0007], ["Se", 0.8279, 0.8345, 0.1394], ["W", 0.3274, 0.5005, 0.0706], ["Se", 0.9958, 0.1684, 0.0005], ["Se", 0.9939, 0.1663, 0.1395], ["W", 0.494, 0.8328, 0.0695], ["Se", 0.1613, 0.501, 0.0012], ["Se", 0.1612, 0.5005, 0.1403], ["W", 0.4929, 0.3341, 0.0706], ["Se", 0.1608, 0.0005, 0.0009], ["Se", 0.1614, 0.0006, 0.1397], ["W", 0.6607, 0.6673, 0.0706], ["Se", 0.3274, 0.3341, 0.001], ["Se", 0.3268, 0.3338, 0.1401], ["W", 0.8295, 0.0003, 0.0692], ["Se", 0.4943, 0.666, 0.0007], ["Se", 0.4944, 0.6679, 0.1396], ["W", 0.6615, 0.1677, 0.0695], ["Se", 0.327, 0.8331, 0.0008], ["Se", 0.3296, 0.835, 0.1395], ["W", 0.8281, 0.5007, 0.0711], ["Se", 0.4939, 0.1676, 0.0009], ["Se", 0.4935, 0.1676, 0.1382], ["W", 0.9948, 0.8341, 0.0705], ["Se", 0.66, 0.4996, 0.0025], ["Se", 0.6605, 0.501, 0.1401], ["W", 0.9952, 0.3342, 0.0705], ["Se", 0.6615, 0.0003, 0.0003], ["Se", 0.6626, 0.9998, 0.1371], ["Ti", 0.61, 0.5864, 0.5763], ["Ti", 0.9992, 0.987, 0.3802], ["Ti", 0.2563, 0.4657, 0.5597], ["Ti", 0.5846, 0.234, 0.7767], ["O", 0.643, 0.2478, 0.6322], ["O", 0.5702, 0.9909, 0.477], ["O", 0.0998, 0.7422, 0.6019], ["O", 0.6678, 0.863, 0.2575], ["Ti", 0.1321, 0.597, 0.6316], ["Hf", 0.1027, 0.2999, 0.6994], ["Hf", 0.7971, 0.602, 0.8125], ["O", 0.8641, 0.4817, 0.5071], ["O", 0.7207, 0.5381, 0.6103], ["Ti", 0.5216, 0.0659, 0.6664], ["O", 0.5912, 0.5059, 0.7143], ["O", 0.971, 0.99, 0.5746], ["O", 0.8351, 0.2918, 0.3402], ["Ti", 0.9009, 0.1205, 0.5696], ["Ti", 0.2708, 0.9, 0.609], ["O", 0.0969, 0.4175, 0.7665], ["O", 0.7196, 0.7007, 0.335], ["O", 0.3456, 0.9808, 0.6807], ["O", 0.4749, 0.3738, 0.6215], ["Ti", 0.1574, 0.2114, 0.4763], ["O", 0.269, 0.0837, 0.5969], ["O", 0.1035, 0.6779, 0.4674], ["O", 0.9839, 0.7999, 0.3972], ["O", 0.4267, 0.5963, 0.5806], ["O", 0.3444, 0.3471, 0.7801], ["O", 0.4992, 0.2381, 0.7122], ["Ti", 0.2071, 0.5836, 0.4584], ["O", 0.8112, 0.6148, 0.8941], ["O", 0.4998, 0.21, 0.5274], ["O", 0.9464, 0.1152, 0.734], ["O", 0.8571, 0.9142, 0.4402], ["Ti", 0.8564, 0.3275, 0.4842], ["O", 0.0378, 0.1996, 0.6253], ["Ti", 0.6694, 0.2809, 0.377], ["O", 0.5346, 0.3355, 0.3844], ["O", 0.0096, 0.9154, 0.3033], ["O", 0.2624, 0.9045, 0.2712], ["O", 0.1493, 0.0584, 0.78], ["O", 0.1061, 0.0307, 0.4772], ["O", 0.7499, 0.8857, 0.7339], ["Ti", 0.7211, 0.9705, 0.4555], ["O", 0.0417, 0.6543, 0.3081], ["O", 0.8171, 0.4937, 0.3675], ["O", 0.0979, 0.6196, 0.7029], ["O", 0.7966, 0.4321, 0.7005], ["Ti", 0.1315, 0.8343, 0.3225], ["O", 0.767, 0.9666, 0.5289], ["O", 0.6392, 0.7163, 0.6409], ["Ti", 0.6365, 0.4105, 0.6666], ["O", 0.8458, 0.7217, 0.7321], ["O", 0.6862, 0.5781, 0.4381], ["O", 0.9827, 0.7789, 0.5133], ["O", 0.3599, 0.7359, 0.4568], ["O", 0.575, 0.0665, 0.2401], ["Hf", 0.961, 0.9393, 0.7487], ["O", 0.6591, 0.1291, 0.7403], ["O", 0.7274, 0.7213, 0.5337], ["O", 0.0451, 0.9464, 0.6752], ["O", 0.3474, 0.5622, 0.8328], ["O", 0.421, 0.1457, 0.8066], ["O", 0.9438, 0.5563, 0.7994], ["O", 0.2707, 0.9072, 0.5296], ["Ti", 0.3022, 0.4797, 0.3449], ["Ti", 0.7572, 0.0495, 0.7098], ["Ti", 0.9643, 0.4811, 0.7388], ["O", 0.4697, 0.0003, 0.5929], ["O", 0.9331, 0.3214, 0.6911], ["O", 0.3112, 0.7516, 0.6277], ["O", 0.2372, 0.8333, 0.3813], ["Ti", 0.4447, 0.0132, 0.2931], ["Ti", 0.4022, 0.2747, 0.563], ["O", 0.5063, 0.4495, 0.5186], ["Ti", 0.4498, 0.5307, 0.7821], ["O", 0.373, 0.0199, 0.4443], ["O", 0.2215, 0.2133, 0.6884], ["O", 0.7834, 0.1056, 0.6386], ["Ti", 0.5039, 0.4459, 0.4391], ["O", 0.8213, 0.1443, 0.433], ["O", 0.4403, 0.5365, 0.397], ["Ti", 0.4577, 0.0408, 0.5147], ["O", 0.4061, 0.5968, 0.2945], ["Hf", 0.1645, 0.8873, 0.4533], ["O", 0.9956, 0.4124, 0.4321], ["Hf", 0.4657, 0.727, 0.6516], ["O", 0.4509, 0.6351, 0.7227], ["Hf", 0.5778, 0.7587, 0.3235], ["Hf", 0.9962, 0.4889, 0.3533], ["O", 0.0788, 0.3638, 0.3175], ["Ti", 0.123, 0.085, 0.6284], ["Ti", 0.6821, 0.696, 0.7158], ["Ti", 0.8875, 0.8723, 0.5158], ["O", 0.4559, 0.8615, 0.3221], ["O", 0.3284, 0.2726, 0.4417], ["O", 0.0703, 0.1831, 0.404], ["Ti", 0.3123, 0.1815, 0.7562], ["O", 0.6709, 0.3952, 0.8099], ["O", 0.2919, 0.3148, 0.3277], ["O", 0.4101, 0.1549, 0.3038], ["O", 0.1961, 0.4671, 0.6412], ["O", 0.203, 0.5598, 0.3781], ["O", 0.0098, 0.2141, 0.5113], ["O", 0.951, 0.4892, 0.6059], ["O", 0.6067, 0.8554, 0.3993], ["O", 0.9225, 0.8262, 0.8232], ["O", 0.5601, 0.0981, 0.3622], ["O", 0.8861, 0.0422, 0.3392], ["O", 0.243, 0.2844, 0.5531], ["O", 0.8326, 0.2496, 0.5559], ["Hf", 0.4427, 0.8986, 0.4052], ["Ti", 0.3429, 0.2083, 0.3606], ["Ti", 0.8042, 0.6473, 0.3833], ["O", 0.2472, 0.4486, 0.4821], ["O", 0.1845, 0.0313, 0.3747], ["Ti", 0.827, 0.3158, 0.6306], ["O", 0.6282, 0.636, 0.8003], ["O", 0.1586, 0.5595, 0.5448], ["O", 0.5613, 0.9195, 0.6797], ["O", 0.6969, 0.2744, 0.4481], ["Ti", 0.9291, 0.1978, 0.3695], ["Ti", 0.0064, 0.6326, 0.5344], ["H", 0.6552, 0.9373, 0.2467], ["H", 0.0595, 0.3263, 0.2803], ["H", 0.9222, 0.8682, 0.2854], ["H", 0.6173, 0.1555, 0.2239], ["H", 0.7858, 0.5302, 0.9119], ["H", 0.9717, 0.8625, 0.8572], ["H", 0.1647, 0.4686, 0.7947], ["H", 0.3745, 0.6536, 0.8431]]}, "structure_after_r2scan": {"lattice_angstrom": [[11.424, 0.0, 0.0], [-5.712, 9.894, 0.0], [0.0, 0.0, 23.994]], "sites_fractional": [["W", 0.1292, 0.6256, 0.0688], ["Se", 0.7957, 0.2928, 0.9985], ["Se", 0.7943, 0.2916, 0.1374], ["W", 0.2944, 0.9578, 0.0676], ["Se", 0.9638, 0.6256, 0.9991], ["Se", 0.9621, 0.6261, 0.1382], ["W", 0.1286, 0.1257, 0.068], ["Se", 0.7953, 0.7919, 0.9979], ["Se", 0.7953, 0.7921, 0.1377], ["W", 0.2954, 0.4585, 0.0682], ["Se", 0.9623, 0.126, 0.9983], ["Se", 0.9613, 0.1244, 0.1378], ["W", 0.4612, 0.7913, 0.0673], ["Se", 0.1284, 0.4589, 0.9989], ["Se", 0.1289, 0.4581, 0.1382], ["W", 0.4602, 0.2916, 0.0678], ["Se", 0.1279, 0.9587, 0.9982], ["Se", 0.1281, 0.9583, 0.1375], ["W", 0.6288, 0.6262, 0.0678], ["Se", 0.2945, 0.2922, 0.9981], ["Se", 0.2947, 0.2918, 0.138], ["W", 0.7956, 0.9582, 0.0675], ["Se", 0.4615, 0.6247, 0.998], ["Se", 0.4622, 0.6261, 0.1375], ["W", 0.6277, 0.1253, 0.0673], ["Se", 0.294, 0.7909, 0.9981], ["Se", 0.2966, 0.7929, 0.1379], ["W", 0.7956, 0.4593, 0.0683], ["Se", 0.4607, 0.1252, 0.9979], ["Se", 0.4599, 0.1251, 0.1366], ["W", 0.9614, 0.7917, 0.0679], ["Se", 0.6274, 0.4578, 0.9991], ["Se", 0.6277, 0.4587, 0.1375], ["W", 0.9618, 0.2917, 0.0683], ["Se", 0.6285, 0.9585, 0.9977], ["Se", 0.6284, 0.9581, 0.1357], ["Ti", 0.6191, 0.5986, 0.5772], ["Ti", 0.0055, 0.9933, 0.3798], ["Ti", 0.2646, 0.4752, 0.5588], ["Ti", 0.5874, 0.2411, 0.776], ["O", 0.6481, 0.2548, 0.6345], ["O", 0.58, 0.0047, 0.475], ["O", 0.1131, 0.7567, 0.6001], ["O", 0.6804, 0.8733, 0.2571], ["Ti", 0.1394, 0.6097, 0.6314], ["Hf", 0.1167, 0.3172, 0.7005], ["Hf", 0.8025, 0.6105, 0.813], ["O", 0.874, 0.4895, 0.5055], ["O", 0.7264, 0.5438, 0.6087], ["Ti", 0.5418, 0.0644, 0.6601], ["O", 0.6082, 0.5197, 0.7161], ["O", 0.9811, 0.0068, 0.5758], ["O", 0.8453, 0.3024, 0.3408], ["Ti", 0.9096, 0.1361, 0.5716], ["Ti", 0.285, 0.9127, 0.6072], ["O", 0.1037, 0.4303, 0.7682], ["O", 0.7289, 0.7118, 0.3369], ["O", 0.3692, 0.996, 0.6772], ["O", 0.48, 0.3871, 0.6232], ["Ti", 0.164, 0.2212, 0.4767], ["O", 0.2786, 0.0966, 0.5987], ["O", 0.1136, 0.691, 0.4701], ["O", 0.9916, 0.8098, 0.3984], ["O", 0.4354, 0.6076, 0.5787], ["O", 0.3467, 0.367, 0.7821], ["O", 0.5029, 0.2616, 0.7159], ["Ti", 0.2156, 0.5952, 0.4592], ["O", 0.8021, 0.6215, 0.8939], ["O", 0.5091, 0.2238, 0.5279], ["O", 0.9548, 0.1289, 0.7335], ["O", 0.8651, 0.9243, 0.4405], ["Ti", 0.87, 0.3356, 0.4842], ["O", 0.0508, 0.2177, 0.626], ["Ti", 0.6806, 0.2921, 0.3774], ["O", 0.5426, 0.3437, 0.387], ["O", 0.0197, 0.9216, 0.3036], ["O", 0.277, 0.9155, 0.2711], ["O", 0.1565, 0.0759, 0.781], ["O", 0.1111, 0.0403, 0.4783], ["O", 0.7594, 0.8978, 0.7376], ["Ti", 0.7292, 0.9823, 0.455], ["O", 0.054, 0.6638, 0.3082], ["O", 0.8265, 0.5036, 0.3677], ["O", 0.1035, 0.6337, 0.7026], ["O", 0.8066, 0.4428, 0.6989], ["Ti", 0.144, 0.8438, 0.3206], ["O", 0.7791, 0.9845, 0.5288], ["O", 0.6387, 0.7177, 0.644], ["Ti", 0.6406, 0.4197, 0.6676], ["O", 0.8508, 0.7335, 0.7337], ["O", 0.6954, 0.588, 0.4393], ["O", 0.986, 0.7892, 0.5137], ["O", 0.3688, 0.7481, 0.4574], ["O", 0.5953, 0.0847, 0.2414], ["Hf", 0.9694, 0.9504, 0.7508], ["O", 0.6653, 0.1353, 0.739], ["O", 0.7362, 0.7374, 0.5359], ["O", 0.053, 0.96, 0.677], ["O", 0.3522, 0.5791, 0.8416], ["O", 0.4248, 0.1589, 0.8082], ["O", 0.9522, 0.57, 0.8001], ["O", 0.2803, 0.9259, 0.5282], ["Ti", 0.3137, 0.4901, 0.3459], ["Ti", 0.7662, 0.0575, 0.7117], ["Ti", 0.9738, 0.4955, 0.7398], ["O", 0.4828, 0.0049, 0.5875], ["O", 0.9512, 0.3422, 0.6886], ["O", 0.319, 0.7633, 0.6268], ["O", 0.245, 0.8429, 0.3814], ["Ti", 0.4606, 0.0277, 0.2922], ["Ti", 0.4097, 0.285, 0.5648], ["O", 0.5138, 0.4604, 0.5197], ["Ti", 0.4525, 0.5495, 0.7902], ["O", 0.3811, 0.0331, 0.442], ["O", 0.232, 0.2285, 0.6892], ["O", 0.7895, 0.1185, 0.64], ["Ti", 0.5138, 0.4559, 0.4407], ["O", 0.8319, 0.1553, 0.4315], ["O", 0.4489, 0.5454, 0.3988], ["Ti", 0.4668, 0.056, 0.5117], ["O", 0.4191, 0.6067, 0.2957], ["Hf", 0.172, 0.8984, 0.4531], ["O", 0.0085, 0.4275, 0.4325], ["Hf", 0.4599, 0.7185, 0.6526], ["O", 0.4588, 0.6461, 0.7279], ["Hf", 0.5887, 0.7718, 0.3228], ["Hf", 0.0071, 0.4985, 0.353], ["O", 0.0886, 0.3732, 0.3175], ["Ti", 0.1321, 0.0983, 0.6301], ["Ti", 0.6848, 0.7064, 0.7197], ["Ti", 0.8965, 0.8882, 0.5167], ["O", 0.4674, 0.8728, 0.3219], ["O", 0.3343, 0.2804, 0.443], ["O", 0.0763, 0.1909, 0.4041], ["Ti", 0.3213, 0.2022, 0.7593], ["O", 0.6803, 0.4017, 0.8087], ["O", 0.3015, 0.3232, 0.3295], ["O", 0.4201, 0.1646, 0.3056], ["O", 0.2211, 0.4934, 0.6454], ["O", 0.215, 0.5713, 0.3787], ["O", 0.0172, 0.2313, 0.5114], ["O", 0.9585, 0.5077, 0.605], ["O", 0.6159, 0.866, 0.3992], ["O", 0.9362, 0.8347, 0.824], ["O", 0.57, 0.1085, 0.3624], ["O", 0.8937, 0.0478, 0.3383], ["O", 0.2503, 0.2935, 0.553], ["O", 0.845, 0.2669, 0.5583], ["Hf", 0.4507, 0.9087, 0.4042], ["Ti", 0.3521, 0.2168, 0.3624], ["Ti", 0.8131, 0.6568, 0.3842], ["O", 0.2575, 0.4602, 0.4819], ["O", 0.1907, 0.0403, 0.3762], ["Ti", 0.8361, 0.3336, 0.6325], ["O", 0.6339, 0.6467, 0.8033], ["O", 0.1659, 0.5638, 0.546], ["O", 0.5707, 0.917, 0.6768], ["O", 0.7086, 0.284, 0.4482], ["Ti", 0.9383, 0.2052, 0.3674], ["Ti", 0.0075, 0.6432, 0.5351], ["H", 0.6719, 0.9484, 0.2436], ["H", 0.074, 0.3414, 0.2793], ["H", 0.938, 0.8824, 0.2815], ["H", 0.6405, 0.1716, 0.2229], ["H", 0.7658, 0.5371, 0.914], ["H", 0.9885, 0.8681, 0.8576], ["H", 0.1656, 0.4779, 0.7986], ["H", 0.379, 0.6625, 0.861]]}, "definitions": "The barrier for holes is the channel's valence edge less the insulator's, and that for electrons is the insulator's conduction edge less the channel's. By our own rule, the glass's valence edge passes over one filled level for every 20 anions, which in oxides usually puts it 0.2 to 0.7 eV under the highest, and with nitrogen can put it further. Its conduction edge passes over up to as many empty levels that are spread over fewer than ten atoms.", "run_times": ["r²SCAN and HSE06 on the channel in our DFT code, 2 runs (3 to 12 atoms): 24 to 45 s each on 16 vCPUs (AMD EPYC, Intel Xeon).", "melt, quench and vibrations of the glass with PET-MAD, 6 runs (105 atoms): 1,801 to 2,863 s each on 4 vCPUs (AMD EPYC).", "r²SCAN relaxation of the glass in our DFT code, 6 runs (105 atoms): 238 to 705 s each on 16 vCPUs (AMD EPYC, Intel Xeon).", "levels of the glass in our DFT code, once with HSE06 and twice with dielectric-dependent PBE0, 6 runs (105 atoms): 349 to 1,155 s each on 16 vCPUs (AMD EPYC, Intel Xeon).", "melt and quench of the film with PET-MAD, 16 runs (132 atoms): 1,188 to 2,340 s each on 4 vCPUs (AMD EPYC, Intel Xeon).", "relaxation of the sheet on the film with PET-MAD and D3, 16 runs (168 atoms): 568 to 807 s each on 4 vCPUs (AMD EPYC).", "r²SCAN+rVV10 relaxation of the stack in our DFT code, 16 runs (168 atoms): 85 to 200 s each on 16 vCPUs (AMD EPYC, Intel Xeon)."]}